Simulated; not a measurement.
{"material": "amorphous Zn₆₂W₂₀Ga₁₈ oxide", "nominal_atomic_percent": {"Ga": 7.23, "O": 59.84, "W": 8.03, "Zn": 24.9}, "how_its_cells_were_made": "The learned potential PET-MAD-S 1.6 cooled 6 melts of about 100 atoms (starting temperature 2300 to 4200 K) at 51 to 93 K/ps, with its pressure corrected to DFT's, to 45% of their starting temperature, and then to 300 K in a few ps. VASP, in r²SCAN+rVV10 without spin, then relaxed each glass's atoms and volume at 0 K. Springs kept the hot anions from pairing. So fast a quench leaves more disorder than a real glass has, and the composition may really crystallise or unmix.", "cells": 6, "density": {"method": "The volume that VASP's r²SCAN+rVV10 gave after the learned potential's quench.", "known_error": "It was 4% from the measured density (root mean square) in 45 oxide glasses and dense films.", "g_per_cm3": 5.87}, "thermal_conductivity": {"method": "Calculated by the harmonic theory of Allen and Feldman, in r²SCAN+rVV10 without spin, by our plane-wave PAW DFT code. That relaxed each cell's atoms again at its volume, to 0.003 eV/Å, and found its force constants by perturbation theory, at 500 eV and Γ. They were interpolated to 4×4×4 wavevectors, with the long-ranged forces of the Born charges. A mode's diffusivity sums its couplings to the others by the heat flux, and we gave that sum's delta function a Gaussian's standard deviation of 0.94 to 1 meV, which is four spacings of the lower half of the modes. The modes have Bose–Einstein statistics, and the structure is frozen at every temperature. Anharmonicity, the long free paths of sound waves, any electrons' heat and a film's interfaces are left out.", "known_error": "It usually reads low, and it failed its check on films. For about 55 bulk oxide glasses at room temperature, it gave a median 0.8 of the measured value, and 0.65 to 1.1 for eight in ten. About a quarter of those were measured as diffusivities, which we multiplied by our own heat capacities. For 19 oxide and nitride films the median was 0.8 too, but that range was 0.5 to 1.6, and it predicted the changes between one laboratory's films no better than assuming none. In–Zn and In–Ga–Zn oxides read 0.45 to 0.75, and no oxide of Hf or Zr could be checked. Other temperatures are nearly unchecked, and the cold values can be much lower still, as Si₃N₄'s was at 100 K.", "numerical_tests": "In tests on three to fourteen oxide cells each, other k-points, a higher cutoff or HSE06 moved the value at 300 K by under 2%. Twice the atoms moved Al₂O₃'s by 2%, and SiO₂'s by −1 ± 8%. VASP's force constants, with our own sum, agreed within 3% in two cells.", "at_300_k_w_per_m_k": 0.625, "its_standard_error_over_the_cells": 0.02, "by_cell_at_300_k_w_per_m_k": {"1": 0.593, "2": 0.575, "3": 0.681, "4": 0.619, "5": 0.656, "6": 0.625}, "thermal_diffusivity_at_300_k_mm2_per_s": 0.254, "by_temperature_w_per_m_k": {"100 K": 0.384, "150 K": 0.486, "200 K": 0.55, "250 K": 0.594, "300 K": 0.625, "400 K": 0.663, "500 K": 0.685, "600 K": 0.698}}, "minimum_thermal_conductivity": {"method": "Cahill and Pohl's formula, for comparison, with the speeds of sound from Voigt's averages of VASP's r²SCAN+rVV10 elastic constants. For those a learned potential proposed how the ions follow a strain.", "known_error": "For about 75 oxides and nitrides, the value at 300 K was a median 1.0 times the measured one, and 0.7 to 1.6 for eight in ten. Such cells' Young's moduli average about a fifth under the measured ones, so the speeds are probably a tenth low.", "longitudinal_and_transverse_speeds_km_per_s": [4.2, 2.18], "at_300_k_w_per_m_k": 0.8, "at_high_temperature_w_per_m_k": 0.87}, "thermodynamics": {"method": "Our harmonic sums over the same r²SCAN+rVV10 modes of our DFT code, at constant volume.", "known_error": "They weren't checked against measurements. They leave out anharmonicity, expansion, the glass transition and the configurational entropy.", "heat_capacity_j_per_g_k": {"100 K": 0.201, "150 K": 0.282, "200 K": 0.342, "250 K": 0.386, "300 K": 0.419, "400 K": 0.463, "500 K": 0.488, "600 K": 0.504}, "vibrational_entropy_at_300_k_j_per_k_and_mole_of_atoms": 22.5, "zero_point_energy_mev_per_atom": 65.6}, "vibrations": {"method": "Our sums over the same harmonic r²SCAN+rVV10 modes and Allen–Feldman diffusivities of our DFT code, with the cells pooled. A participation ratio is 1 where all atoms share a mode's energy equally.", "known_error": "They weren't checked against measurements. In four cells of various glasses, VASP's wavenumbers agreed within about 5 cm⁻¹ (root mean square). So small a cell describes the lowest band poorly, and overstates a localised mode's participation ratio.", "columns": ["per cent of the modes", "their mean diffusivity in mm²/s", "per cent of the conductivity at 300 K", "their mean participation ratio at Γ", "per cent of the infrared intensity at Γ, by the Born charges of every cell"], "by_wavenumber_per_cm": {"0 to 100": [13.4, 0.419, 28.6, 0.28, 1.3], "100 to 200": [21.8, 0.316, 33.9, 0.36, 5.3], "200 to 300": [16.0, 0.226, 16.6, 0.36, 10.0], "300 to 400": [12.9, 0.17, 9.0, 0.28, 12.9], "400 to 500": [9.7, 0.13, 4.5, 0.16, 14.6], "500 to 600": [8.1, 0.123, 3.0, 0.12, 15.1], "600 to 700": [6.5, 0.133, 2.1, 0.11, 12.2], "700 to 800": [5.0, 0.138, 1.3, 0.09, 13.4], "800 to 900": [3.8, 0.152, 0.9, 0.08, 10.9], "900 to 1000": [2.8, 0.054, 0.2, 0.05, 4.0], "1000 to 1100": [0.2, 0.006, 0.0, 0.02, 0.3]}}, "dielectric_response": {"method": "Perturbation theory in r²SCAN+rVV10 by our DFT code, on a shifted 2×2×2 mesh, with the ions' part from the harmonic modes at Γ. One soft mode can dominate that part in a cell, so these are medians over every cell.", "known_error": "These weren't themselves checked against measurements. In 356 oxide cells both constants were a median 2% above those of a method in VASP, whose static constant erred by about 25% against measured oxides. That one was 1.6 to 1.8 times too high for five of nine films with much La or Zr, and only 0.4 to 0.6 of the four highest measured constants, those of Nb₂O₅, SrTa₂O₆, LaLuO₃ and a bismuth borate.", "electronic_dielectric_constant": 3.79, "static_dielectric_constant": 12.4, "mean_born_charges_e": {"Ga": 2.96, "O": -1.94, "W": 4.99, "Zn": 2.23}}, "run_times": ["r²SCAN+rVV10 relaxation, perturbation theory with a field and Allen–Feldman sums in our DFT code, 6 runs (97 to 102 atoms): 558 to 681 s each on 16 vCPUs (AMD EPYC)."]}